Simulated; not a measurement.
{"film": "amorphous In–Ga–Zn oxide (In:Ga:Zn = 3:1:2)", "defect": "one added H", "series": "Added H atoms in amorphous In–Ga–Zn oxide (In:Ga:Zn = 3:1:2), from site to site", "method": "Plane-wave PAW DFT in our DFT code, at the one k-point (¼, ¼, ¼) and at the film's own fixed lattice. r²SCAN found the structures, with the middle of a smooth cutoff at 330 eV in the searches and then at 540 eV. HSE06, DD-PBE0 and HISS are single points at those structures, at 510 eV. DD-PBE0 has 1/ε∞ = 0.26 of exact exchange, by the film's calculated ε∞, and HISS is a double range-separated hybrid. An even number of electrons was relaxed without spin, and then tested for a lower magnetic state in r²SCAN, but in the hybrids only at saddles with a narrow gap. \"HSE06, relaxed\" is no single point, but has each structure converged again in HSE06. At each charge DFT relaxed starting structures about the site, and for a full shell that stayed there a learned potential proposed more. The lowest form at the site was taken, which needn't be the lowest in the cell. Where hops were searched, it then settled, step by step, into any lower minimum that it reaches with its electrons kept, either over less than 0.2 eV or, if that minimum is no hop away, by a way no higher than its lowest hop. Values are for the settled form unless they say otherwise. H was searched throughout one sphere, of radius 3.5 Å about an O, so its forms lie at different places. At +1 it's a hydroxyl. At −1 it was searched as H⁻ on metal, and separately as a hydroxyl beside two electrons that metals trap within 4.2 Å of the H, and a level takes the lower of those in each method unless it says otherwise. That second search mostly began by drawing two metals together as the O between them made way. It had no learned potential, hops or settling, so how fast its form arises is unknown, and charge 0 wasn't started from it. A formation energy has the Fermi level at the conduction edge, counts O from ½O₂ and H from ½H₂ at rest, and has Kumagai and Oba's correction for a charge's images. A level (q/q′) is the Fermi level at which those charges tie. Levels are counted from the same method's conduction edge in the perfect cell, with its atoms at rest, so a negative one is in the gap and a positive one in the band. That edge is at Γ, from a 2×2×2 mesh. Electrons that spread over more than a quarter of the atoms are the band's, and give no value. Atoms' shares and charges, lengths and harmonic wavenumbers are r²SCAN's. A free energy adds the ideal gas and three modes for each atom that comes or goes, and no other change in the film's vibrations or edges. To see whether the glass itself had relaxed, each full shell's form was undone, with any missing O put back in the best of up to 25 holes. A form one hop away wasn't, and may include such a gain. It's the end of one of the lowest few hops, and others may end lower. In, Ga and Zn count as bonded to O within 2.65, 2.35 and 2.5 Å, and to H within 2.45, 2.2 and 2.25. A bond to O is broken or made if it passes that by 0.15 Å on both sides. Coordinates are in Å from the O, the vacant site, the H or the middle of two H.", "film's_making": "The film is modelled by 7 cubic, periodic and stoichiometric cells of 168 atoms, with no surface and no hydrogen of their own. A learned potential cooled each from a melt, at 10 K/ps from 1,900 to 700 K, at no pressure. 1 more of this film's cells was dropped for beginning to crystallise. r²SCAN relaxed the cells to zero pressure, though a cube keeps a shear stress of about 1 GPa, and aged them: it put a vacancy (neutral, and +2) or a proton at each O, or a hydride beside each metal atom, relaxed, undid that and relaxed again, and kept any form that was over 0.04 eV lower with no O–O or metal–metal bond. A wider search can still find lower ones. A sputtered or ALD film isn't made so, and its structure may differ.", "known_errors": "At 34 sites r²SCAN's search was repeated with twice the effort and another seed. Of their 60 forms, 49 kept their energy within 0.05 eV. Seven came out lower, by up to 0.4 eV (about 30% of r²SCAN's gap), and four higher, by up to 0.75. Forms in five compositions were relaxed again in cells eight times as large, in r²SCAN at the lower cutoff and with no new search. Some bare vacancies then gave their electrons to the band, and fell by 0.4 to 1.5 eV (30% of r²SCAN's gap or more), so the small cell can hold forms that a film wouldn't. They were all three neutral ones whose filled level lay within 0.3 eV of the conduction edge, three of 13 from there to 0.7, and seven of nine at +1 within 0.6, but none of 13 deeper forms. With electrons kept at the defect, 39 levels moved by 0.05 eV (root mean square; 4% of that gap), and 81 formation energies by 0.06, but 20 others, in which more than five atoms move over 0.5 Å, by 0.18 (15%). At the same structures, 16 r²SCAN levels differed in VASP by 0.04 eV, and 40 formation energies by 0.07 (root mean squares; 3 and 5% of the gap). From each method's conduction edge, 29 levels lay on average 0.57 eV higher in r²SCAN than in the RPA with G₀W₀'s edge, and 0.40 higher in HSE06 (19 and 14% of G₀W₀'s gap). DD-PBE0's and HISS's differed from the RPA's by 2 and 5% of it (root mean squares), though their gaps are 17% wider. Those tests were made before the hydroxyl was searched at −1. With about twice the starts its energy stayed within 0.05 eV at 17 of 24 sites, fell at six, by up to 0.3 eV (about 25% of r²SCAN's gap), and rose at one, by 0.4. A site then also starts from the whole cell's other minima, which lowered about one in eight, by a median of 0.3 eV and up to 1.2. Others may be missed by as much. In cells eight times as large, 20 forms with two electrons trapped beside one H were relaxed again too. Five of the nine whose filled level lay over r²SCAN's conduction edge or within 0.3 eV of it gave them to the band, but none of 11 deeper ones. With their electrons kept, their levels moved by 0.05 eV (root mean square; 3% of r²SCAN's gap). With the hydroxyl, 13 r²SCAN levels differed in VASP by 0.02 eV (2% of the gap), and 11 lay on average 0.57 eV over the RPA's, HSE06's 0.36 over, DD-PBE0's 0.04 under and HISS's 0.06 over (19, 12, 1 and 2% of G₀W₀'s gap). The correction for images puts its whole charge at the H, which by a model of two point charges lowers its level by about 0.02 eV.", "lab_check": "We found no measured thermodynamic level or formation energy of this defect in an amorphous film, so those and their trends with composition are unchecked. r²SCAN and HSE06 make H a shallow donor in crystalline ZnO, In₂O₃ and β-Ga₂O₃, as H or muonium is observed to be, while DD-PBE0 and HISS put its (+1/−1) level 0.3 eV under β-Ga₂O₃'s conduction edge. In dense amorphous InGaZnO₄ each method makes the lowest H⁺ stabler than the lowest H⁻ up to the conduction edge, in all eight cells, and in HSE06 no neutral atom was stable at any of 58 sites, as measured carriers and muons imply. A hydroxyl beside two trapped electrons, which was searched after that check, is stabler than the cell's lowest H⁺ at the edge in one of them in DD-PBE0 and HISS, and in none in r²SCAN or HSE06. With no bar set, H⁻'s filled level there (at the 50 or so sites where it stood out from the valence band) was on average 27% shallower in HSE06 than a measured state that grows with H but may be OH's, and 3 to 6% deeper in HISS and DD-PBE0. Five of hydrogen's harmonic wavenumbers in crystalline ZnO and In₂O₃ were 5.3% from measured ones in r²SCAN (root mean square, with the stretches' anharmonicity taken out), which just misses our bar of 5%. HSE06's gap of amorphous InGaZnO₄ is 21% under measured ones, and DD-PBE0's and HISS's are 8 to 9% over.", "cell": {"atoms": "In36 Ga12 Zn24 O96", "side_Å": 13.04, "film's_density_g/cm³": 6.19}, "site": "cell 3, site 135, an O that was chosen at random, apart from its cell's others", "cell's_gap_eV": {"r²SCAN": 1.14, "HSE06": 2.22, "DD-PBE0": 3.0, "HISS": 3.11, "HSE06, relaxed": 2.29}, "calculated_static_permittivity_in_the_correction": 13.9, "charges": [{"charge": "+1", "starting_structures": "54, of which 11 went to another place or bonding", "hydrogen_is": "a hydroxyl", "hydrogen": [{"nearest_O_Å": 0.979, "next_O_Å": 1.8, "between_those_O_Å": 2.63, "nearest_O's_metals": "Zn at 2.14 Å (5 O), In at 2.15 Å (6 O), In at 2.57 Å (6 O)", "Bader_charge_e": 0.59}], "from_the_chosen_site_Å": 1.85, "film's_change": {"furthest_move": "O by 0.37 Å"}, "atoms_within_3.5_Å_xyz": "H 0.00 0.00 0.00; O -0.80 0.57 -0.07; O 1.69 -0.11 -0.60; Zn -1.12 0.56 2.05; In 0.46 0.87 -2.29; In -2.56 -0.58 -0.49; O -1.45 -2.44 -0.50; O 0.70 0.44 2.84; Ga 2.34 -1.78 -0.37; In 2.49 1.60 0.32; O -0.07 -1.03 -2.91; O -2.35 -0.92 1.81; Ga -0.27 -2.54 -1.85; O 1.50 2.45 -1.42; O 2.17 -2.29 1.39", "H's_wavenumbers_cm⁻¹": [3449, 1000, 803], "formation_energy_eV": {"r²SCAN": -1.36, "HSE06": -1.28, "DD-PBE0": -0.95, "HISS": -1.03, "HSE06, relaxed": -1.23}, "of_which_the_images'_correction_in_r²SCAN_eV": 0.09, "to_add_for_a_free_energy_eV": {"for its H, against 0.05 bar of H₂": {"250 °C": 0.57}}}, {"charge": "0", "searched_without": "any start from the hydroxyl beside trapped electrons, which with one electron may be a form too, and the lowest", "starting_structures": "2, of which 1 trapped their charge elsewhere in the film and 1 gave electrons to the conduction band", "no_form": "r²SCAN found none here, and the hybrids weren't tried."}, {"charge": "−1", "searched_as": "H⁻ on metal", "starting_structures": "45, of which 4 went to another place or bonding and 5 gave electrons to the conduction band", "hydrogen_is": "H on metal", "hydrogen": [{"nearest_O_Å": 2.877, "its_metals": "In at 1.74 Å (5 O)", "Bader_charge_e": -0.36}], "from_the_chosen_site_Å": 2.91, "film's_change": {"furthest_move": "O by 0.82 Å", "move_over_0.5_Å": "1 O", "bonds_made": "1 In–O"}, "atoms_within_3.5_Å_xyz": "H 0.00 0.00 0.00; In 1.41 0.82 0.61; O 0.10 2.14 1.93; O 0.77 2.73 -0.84; O -2.32 -0.83 1.79; O 3.04 -0.40 -0.27; In -1.43 0.86 2.60; O 0.17 -2.43 1.90; O 2.10 -0.40 2.36; O -2.53 1.75 0.94; In -0.98 3.11 0.26", "H's_wavenumbers_cm⁻¹": [1706, 568, 482], "highest_filled_Kohn–Sham_level_with_over_8%_on_H,_where_near_or_over_the_valence_edge_eV": {"r²SCAN": -1.2, "HSE06": -2.04, "DD-PBE0": -2.82, "HISS": -2.85, "HSE06, relaxed": -2.15}, "formation_energy_eV": {"r²SCAN": 0.97, "HSE06": 0.83, "DD-PBE0": 0.47, "HISS": 0.39, "HSE06, relaxed": 0.79}, "of_which_the_images'_correction_in_r²SCAN_eV": 0.11, "to_add_for_a_free_energy_eV": {"for its H, against 0.05 bar of H₂": {"100 °C": 0.28, "250 °C": 0.39}}}, {"charge": "−1", "searched_as": "a hydroxyl beside two trapped electrons", "starting_structures": "99, of which 47 gave electrons to the conduction band, 9 went to another place or bonding and 10 trapped their charge elsewhere in the film", "hydrogen_is": "a hydroxyl", "hydrogen": [{"nearest_O_Å": 0.974, "next_O_Å": 2.76, "between_those_O_Å": 3.56, "nearest_O's_metals": "Ga at 1.94 Å (4 O), Zn at 2.25 Å (4 O), In at 2.27 Å (5 O)", "Bader_charge_e": 0.6}], "trapped_electrons": {"of_the_highest_filled_level": "In with 5 O has 17% (and gains 0.59 e), Zn with 4 O has 10% (and gains 0.23 e)", "closest_of_those_metals": "In–Zn at 3.23 Å, against 5.47 in the perfect film"}, "from_the_chosen_site_Å": 3.09, "film's_change": {"furthest_move": "In by 2.64 Å", "move_over_0.5_Å": "2 In, 4 Zn and 6 O", "bonds_broken": "6 In–O, 1 Ga–O and 2 Zn–O", "bonds_made": "3 In–O and 5 Zn–O"}, "atoms_within_3.5_Å_xyz": "H 0.00 0.00 0.00; O 0.96 0.15 0.00; Ga 1.67 0.63 -1.75; O -2.12 -0.25 -1.75; In 2.14 -1.73 0.47; Zn 1.76 1.30 1.76; O 0.86 -0.58 -2.86; O 0.58 -2.04 2.20; O -2.71 1.28 0.61; O 0.12 2.62 1.73; Zn -1.46 2.79 0.52; Ga -0.98 -0.21 -3.14; O 0.96 -3.14 -0.45; O -1.37 2.78 -1.44; Zn -0.43 -0.81 3.32", "H's_wavenumbers_cm⁻¹": [3625, 896, 698], "trapped_electrons'_Kohn–Sham_level_eV": {"r²SCAN": 0.14, "HSE06": -0.19, "DD-PBE0": -0.85, "HISS": -0.43, "HSE06, relaxed": -0.79}, "formation_energy_eV": {"r²SCAN": 0.3, "HSE06": 0.26, "DD-PBE0": 0.0, "HISS": 0.5, "HSE06, relaxed": 0.1}, "of_which_the_images'_correction_in_r²SCAN_eV": 0.03, "relaxed_at_+1,_in_r²SCAN_at_the_lower_cutoff": {"over_the_form_given_at_+1_eV": 0.89, "film's_furthest_atom_from_its_first_place_Å": 2.48}}], "level_(+1/−1)_from_the_conduction_edge_eV": {"r²SCAN": 0.83, "HSE06": 0.77, "DD-PBE0": 0.47, "HISS": 0.71, "HSE06, relaxed": 0.67}, "that_level_with_each_form_at_−1_eV": {"searched as H⁻ on metal": {"r²SCAN": 1.16, "HSE06": 1.05, "DD-PBE0": 0.71, "HISS": 0.71, "HSE06, relaxed": 1.01}, "searched as a hydroxyl beside two trapped electrons": {"r²SCAN": 0.83, "HSE06": 0.77, "DD-PBE0": 0.47, "HISS": 0.76, "HSE06, relaxed": 0.67}}, "stable_charge_at_the_conduction_edge,_before_any_hop": {"r²SCAN": "+1", "HSE06": "+1", "DD-PBE0": "+1", "HISS": "+1", "HSE06, relaxed": "+1"}, "those_methods_agree_on_it": true, "notes": ["In the second form at −1, in r²SCAN and HSE06, the highest filled level lies over the conduction edge or within 0.3 eV of it, so in a larger cell the band may take its electrons."], "note_on_the_runs": "A run of rough relaxations has up to four, with the time of all and the steps of the longest.", "run_times": ["rough r²SCAN relaxations of a search, in our DFT code, 31 runs (168 to 169 atoms): 51 to 606 s each on 8 vCPUs (AMD EPYC, Intel Xeon).", "relaxations with a learned potential, and not DFT, 2 runs (169 atoms): 4 to 5 s each on one shared H100.", "r²SCAN relaxation and single point, in our DFT code, 5 runs (168 to 169 atoms): 166 to 354 s each on 8 vCPUs (AMD EPYC).", "single points in HSE06, DD-PBE0, HISS, with the search for lower states, in our DFT code, 3 runs (168 to 169 atoms): 38 to 58 s each on one H200.", "HSE06 relaxation and single point, in our DFT code, 3 runs (168 to 169 atoms): 27 to 35 s each on one H200.", "r²SCAN force constants by finite differences, in our DFT code, 3 runs (169 atoms): 270 to 1,710 s each on 8 vCPUs (AMD EPYC, Intel Xeon).", "the molecule H₂ in each method, in our DFT code (2 atoms): 46 s on one H200.", "rough r²SCAN relaxations of a search, in our DFT code, 27 runs (168 to 169 atoms): 113 to 3,433 s each on 4 vCPUs (AMD EPYC, Intel Xeon).", "single points in HSE06, DD-PBE0, HISS, with the search for lower states, in our DFT code (169 atoms): 74 s on one H100.", "HSE06 relaxation and single point, in our DFT code (169 atoms): 39 s on one H100.", "single points in r²SCAN, HSE06, DD-PBE0, HISS, with the search for lower states, in our DFT code (168 atoms): 130 s on one H200.", "single points in HSE06, with the search for lower states, in our DFT code (168 atoms): 42 s on one H200."]}